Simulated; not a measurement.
{"formula": "Ti4CoBi2", "space_group": "I4/mcm", "property": "magnetic moments under pressure", "method": {"name": "r²SCAN, from cells of slightly less and more volume with the shape and atoms relaxed, at 0 K", "program": "dft", "known_error": "In our tests of r²SCAN on three strongly magnetic metals, the net moment's fall with pressure was within 12% of the measured one in two of them, but three times too small in YFe₂, and in 29 crystals whose d ln m/d ln V was 1 or more, another meta-GGA found no magnetic order in half, and typically differed by a factor of two in the rest."}, "notes": ["The values leave out spin–orbit coupling."], "caution": "The crystal's structure or ground state is in some doubt; see the notes after the results.", "structure": {"cell": {"a": 10.568, "c": 4.858}, "sites": [["Ti", "16k", 0.0809, 0.1926, 0], ["Co", "4a", 0, 0, 0.25], ["Bi", "8h", 0.1411, 0.6411, 0]], "relaxed_in": "r²SCAN", "starting_structure": "a calculated one from the Materials Project"}, "values": {"log_moment_slope_with_log_volume": 5.15, "hydrostatic_bulk_modulus_GPa": 85.3}, "ground_state": {"method": "r²SCAN", "program": "dft", "energy_above_hull_meV_per_atom": 0, "magnetic_order": "antiferromagnetic", "kind_of_order_is_decided_in_this_method": false}, "notes_on_the_results": {"notes": ["With 2% less and more volume (steps of 0.02 in ln V), and the shape and atoms relaxed, in the same magnetic order, the pressure changes by +1.78 and −1.63 GPa, which is a bulk modulus of 85.3 GPa. Each 1% of volume changes a by 0.38% and c by 0.24%.", "The integral of the spin density's size, which is 0.33 μB per atom, changes by −11.55% when squeezed and by +9.05% when stretched, so d ln m/d ln V is 5.15.", "The remaining notes are on the crystal's structure and ground state.", "The magnetic order is undecided, since the lowest states are too close to rank with confidence. DFT often gives a metal weak moments that the real one lacks, so this one's may not be real.", "In its magnetic order, a distortion shifts atoms by up to 0.01 Å, which is averaged out in the structure that is given."]}, "run_times": {"this_property": ["r²SCAN relaxation in a fixed cell, 6 runs (28 atoms, 180 k-points, spin-polarised): from 55 s (1 step) to 2.3 min (3 steps) on 16 vCPUs, summing to 9.3 min."]}}